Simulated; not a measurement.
{"property": "hyperfine couplings of a paramagnetic defect, as ESR and ENDOR would see them", "host": "β-Ga₂O₃", "formula": "Ga2O3", "defect": "S on a site of O next to a vacancy of Ga", "symbol": "S_O–v_Ga", "charge": 0, "spin_S": "1/2", "lies_on": "site 1 of Ga's 2 kinds (4 O at a mean 1.84 Å in the crystal) and site 3 of O's 3 kinds (3 Ga at a mean 1.87 Å in the crystal)", "method": "Every coupling is calculated by DFT, and not measured, in the plane-wave PAW program VASP 6.6.1 (a patched build), with the tensors as in Szász, Hornos, Marsman and Gali (Phys. Rev. B 88, 075202). Each is under its method's name: the screened hybrid HSE06; DD-PBE0, an unscreened hybrid with a share of 1/ε∞ = 0.265 of exact exchange (with ε∞ from r²SCAN in our DFT code); the meta-GGA r²SCAN; or the GGA PBEsol. With less exact exchange a trapped carrier tends to spread further. The cell has 170 sites, on r²SCAN's lattice from our DFT code, with the Γ point alone, a cutoff of 405 eV and the PAW files Ga_d_GW, O and S_GW. The starting structure and the spin came from an earlier search over sites, shapes and spins, in r²SCAN and HSE06 in our DFT code. HSE06 relaxed it at that spin, aiming at forces under 0.05 eV/Å. Each method was then made self-consistent at that one structure and spin, from HSE06's orbitals. The contact term includes VASP's perturbative term for the core's polarisation at O, which VASP finds with a GGA's potential in every method. It leaves out the frozen core's polarisation at Ga and S. The calculation is scalar-relativistic, with no spin–orbit coupling, and so has no g shift and no orbital term. It has no vibrations either. Nuclear spins, moments and abundances are from EasySpin's table, after Stone (IAEA INDC(NDS)-0658 and 0650).", "lab_check": "For nuclei other than transition-metal guests' own, the method passed its check against 73 measured couplings of 45 centres: HSE06's median error in a coupling's size was 7%, with 65 within 30%. DD-PBE0's was 7%, r²SCAN's 10% and PBEsol's 19%. HSE06's median error in 16 measured quadrupole couplings' sizes was 8%, and 58 of 71 centres had the point group of their source's model. Signs weren't checked, and many of the measured values were read from abstracts or from others' tables. Another 8 measured centres have no finished calculation.", "known_error": "In tests in HSE06 on a few centres, the largest coupling of the atom with the most spin changed by up to 7% in a cell twice as large (5 centres, in SiC, AlN, Si₃N₄ and HfO₂), by up to 3% with a higher cutoff and finer grids (9 centres), and by under 1% when relaxed further (10). In the first two of those tests, weaker couplings changed by up to 11% and 6%. All of those were at the Γ point. For five more centres in smaller cells of InGaZnO₄, In₂O₃ and ZnO, three of them at a mean-value point, the higher cutoff and finer grids changed none by over 4%. In narrower gaps the spin reaches further, and the errors are larger: for Se⁺ in Si, in PBEsol, 512 sites on a mesh changed the nearest Si's coupling by about 20%, and a weaker one by over a factor of two. Each PAW file was tested on a few small radicals or free ions, against all-electron X2C in PySCF in the same functional, with the coupling's operator by our own code. Each isotope below has VASP's error in a for the worst test with s-like spin, and for the worst with pure p or d spin, whose a comes from polarisation alone, where there was such a test. Those errors are percentages of the all-electron HSE06 value, and a positive one lies on the side away from zero. With p or d spin, much of r²SCAN's and PBEsol's difference from HSE06 in a is this error in the core's treatment, so b and the atoms' spins compare the functionals more fairly. The field gradients weren't tested in that way. Quadrupole couplings of B, Zn, Ga, Ge and In may be somewhat off. Searching 61 defects again, with three times the random moves, found a lower state at 7 of their 183 stable charges (4%).", "definitions": "Couplings are for H = S·A·I, with the state's whole spin S, and include the sign of the isotope's magnetic moment. The isotropic part a is the contact term. The axial part b is half of the dipolar principal value of largest size, so an axial tensor has a + 2b along its axis and a − b across it. At g = 2, 28.0 MHz splits a line by 1 mT. Vzz is the electric field gradient's principal value of largest size, and η is |Vxx − Vyy|/|Vzz|. In the methods other than HSE06, b and Vzz are from the principal values whose axes lie nearest to HSE06's. An atom's spin is the net spin, in electrons, of all the space that is nearer to it than to any other atom, so a vacancy's is shared among its neighbours. The parts by angular momentum are those within its PAW sphere, which misses much of a diffuse orbital and can take in some of a neighbour's. Places are in Å from the defect's middle. They and the axes are in the Cartesian frame of the primitive cell below. A small v is a vacancy.", "notes": ["The search met a lower state, at this charge or another, in which the host had rearranged further or another defect had formed. That state wasn't taken as a start."], "structure_in_HSE06": {"in_words": "One S lies 0.81 Å from a 4-fold site of Ga, with 1 O at 1.60 Å and 1 Ga at 2.30 Å. A 3-fold site of O is empty, 1.10 Å from the S.", "atoms_as_element_x_y_z_spin": ["S -0.35 0.38 -0.19 0.56", "O -0.90 0.86 -1.61 0.12", "Ga -0.85 -1.85 -0.19 0.01", "Ga 2.47 -0.34 0.52 0.02", "O -2.08 1.11 1.30 0.21", "O 0.47 2.75 0.22 0.01", "O -0.23 -0.40 2.75 0.00"]}, "spin_on_all_atoms_by_element": {"HSE06": {"Ga": 0.03, "O": 0.41, "S": 0.56}, "DD-PBE0": {"Ga": 0.03, "O": 0.41, "S": 0.56}, "r²SCAN": {"Ga": 0.03, "O": 0.43, "S": 0.53}, "PBEsol": {"Ga": 0.05, "O": 0.45, "S": 0.5}}, "isotopes": {"³³S": {"I": "3/2", "γ/2π_MHz/T": 3.272, "Q_barn": -0.0678, "natural_abundance_percent": 0.76, "tests_on_radicals": {"with s-like spin": {"all_electron_a_in_HSE06_MHz": 230, "VASP's_error_percent": {"HSE06": 1, "r²SCAN": -3, "PBEsol": 3}}, "with pure p spin": {"all_electron_a_in_HSE06_MHz": 34.3, "VASP's_error_percent": {"HSE06": -1, "r²SCAN": -18, "PBEsol": 18}}, "VASP's_error_in_b_in_HSE06_percent": 0}}, "¹⁷O": {"I": "5/2", "γ/2π_MHz/T": -5.774, "Q_barn": -0.0256, "natural_abundance_percent": 0.038, "tests_on_radicals": {"with s-like spin": {"all_electron_a_in_HSE06_MHz": -275, "VASP's_error_percent": {"HSE06": 3, "r²SCAN": 15, "PBEsol": 6}}, "with pure p spin": {"all_electron_a_in_HSE06_MHz": -58.8, "VASP's_error_percent": {"HSE06": 5, "r²SCAN": 69, "PBEsol": 19}}, "VASP's_error_in_b_in_HSE06_percent": 2}}, "⁶⁹Ga": {"I": "3/2", "γ/2π_MHz/T": 10.248, "Q_barn": 0.171, "natural_abundance_percent": 60.108, "tests_on_radicals": {"with s-like spin": {"all_electron_a_in_HSE06_MHz": 1783, "VASP's_error_percent": {"HSE06": -1, "r²SCAN": -3, "PBEsol": 0}}, "with pure p spin": {"all_electron_a_in_HSE06_MHz": -310, "VASP's_error_percent": {"HSE06": 22, "r²SCAN": 31, "PBEsol": 5}}, "VASP's_error_in_b_in_HSE06_percent": -2}}}, "about_the_shells": "No symmetry was imposed on the runs. The approximate point group has those of the crystal's operations that keep the nearby atoms within 0.07 Å (0.2 Å in a flexible network, if its bonds match), and the main spins and their couplings within 15%, in HSE06 or on a mesh if one was run. Spins and tensors are averaged over it, since the supercell and its k-point often have less symmetry than the defect. Where they split like nuclei by more than that, the group found is too low. A shell is the nuclei of one element that lie about as far from the defect's middle and whose principal values match within about 5% of the largest, by symmetry or by chance. Its values are their mean, and its place, neighbours and axis are those of one of them. Only the defect's own atoms, those with the most spin and the most strongly coupled are given, and none that lies nearly as close to the defect's image in the next cell. The values are for one frozen structure, whose spin can be gathered on fewer atoms than ESR finds. A real centre that hops or tunnels between like distortions shows their average, and one on another of the host's sites may differ.", "approximate_point_group": "C1", "shells": [{"nucleus": "³³S", "count": 1, "role": "the defect's own and the one with the most spin in HSE06", "place_Å": "-0.35 0.38 -0.19", "neighbours": "1 O at 1.60 Å and 1 Ga at 2.30 Å", "spin_on_each_atom": {"HSE06": 0.558, "DD-PBE0": 0.562, "r²SCAN": 0.533, "PBEsol": 0.495}, "spin_in_its_sphere_in_HSE06": {"s": 0.031, "p": 0.364, "d": 0.004}, "isotropic_a_MHz": {"HSE06": 120, "DD-PBE0": 120, "r²SCAN": 147, "PBEsol": 105}, "axial_b_MHz": {"HSE06": 62.5, "DD-PBE0": 63.0, "r²SCAN": 58.9, "PBEsol": 54.5}, "principal_values_in_HSE06_MHz": [245, 60.5, 54.2], "axis_of_b_in_HSE06": "0.80 -0.30 -0.52", "quadrupole_coupling_eQVzz/h_MHz": {"HSE06": -34.8, "DD-PBE0": -34.7, "r²SCAN": -35.0, "PBEsol": -34.3}, "η_in_HSE06": 0.98}, {"nucleus": "¹⁷O", "count": 1, "place_Å": "-2.08 1.11 1.30", "from_the_nearest_atom_with_the_most_spin_Å": 2.4, "neighbours": "3 Ga at 1.92 to 1.98 Å", "spin_on_each_atom": {"HSE06": 0.207, "DD-PBE0": 0.206, "r²SCAN": 0.22, "PBEsol": 0.212}, "spin_in_its_sphere_in_HSE06": {"s": 0.015, "p": 0.177}, "isotropic_a_MHz": {"HSE06": -116, "DD-PBE0": -117, "r²SCAN": -123, "PBEsol": -98.8}, "core's_part_of_a_in_HSE06_MHz": 28.2, "axial_b_MHz": {"HSE06": -34.1, "DD-PBE0": -33.9, "r²SCAN": -35.8, "PBEsol": -32.9}, "principal_values_in_HSE06_MHz": [-184, -81.7, -81.6], "axis_of_b_in_HSE06": "0.73 -0.26 -0.63", "quadrupole_coupling_eQVzz/h_MHz": {"HSE06": -1.21, "DD-PBE0": -1.19, "r²SCAN": -1.25, "PBEsol": -1.18}, "η_in_HSE06": 0.98}, {"nucleus": "⁶⁹Ga", "count": 1, "place_Å": "-0.85 -1.85 -0.19", "from_the_nearest_atom_with_the_most_spin_Å": 2.3, "neighbours": "3 O at 1.83 to 1.87 Å and 1 S at 2.30 Å", "spin_on_each_atom": {"HSE06": 0.01, "DD-PBE0": 0.01, "r²SCAN": 0.008, "PBEsol": 0.014}, "spin_in_its_sphere_in_HSE06": {"s": -0.004, "p": -0.002, "d": 0.004}, "isotropic_a_MHz": {"HSE06": -69.2, "DD-PBE0": -69.8, "r²SCAN": -86.0, "PBEsol": -58.7}, "axial_b_MHz": {"HSE06": 3.08, "DD-PBE0": 3.07, "r²SCAN": 3.47, "PBEsol": 3.28}, "principal_values_in_HSE06_MHz": [-73.8, -70.8, -63.1], "axis_of_b_in_HSE06": "0.97 0.02 -0.23", "quadrupole_coupling_eQVzz/h_MHz": {"HSE06": 38.2, "DD-PBE0": 38.4, "r²SCAN": 37.4, "PBEsol": 36.9}, "η_in_HSE06": 0.43}, {"nucleus": "¹⁷O", "count": 1, "place_Å": "-0.90 0.86 -1.61", "from_the_nearest_atom_with_the_most_spin_Å": 1.6, "neighbours": "1 S at 1.60 Å and 1 Ga at 2.02 Å", "spin_on_each_atom": {"HSE06": 0.115, "DD-PBE0": 0.115, "r²SCAN": 0.116, "PBEsol": 0.121}, "spin_in_its_sphere_in_HSE06": {"s": 0.003, "p": 0.095}, "isotropic_a_MHz": {"HSE06": -21.8, "DD-PBE0": -22.1, "r²SCAN": -27.7, "PBEsol": -16.0}, "core's_part_of_a_in_HSE06_MHz": 16.9, "axial_b_MHz": {"HSE06": -21.2, "DD-PBE0": -21.2, "r²SCAN": -20.5, "PBEsol": -20.5}, "principal_values_in_HSE06_MHz": [-64.1, -1.41, 0.27], "axis_of_b_in_HSE06": "0.83 -0.19 -0.53", "quadrupole_coupling_eQVzz/h_MHz": {"HSE06": -10.3, "DD-PBE0": -10.3, "r²SCAN": -10.1, "PBEsol": -9.42}, "η_in_HSE06": 0.36}, {"nucleus": "⁶⁹Ga", "count": 1, "place_Å": "-0.75 -0.48 -3.11", "from_the_nearest_atom_with_the_most_spin_Å": 3.08, "neighbours": "6 O at 1.93 to 2.05 Å", "spin_on_each_atom": {"HSE06": 0.004, "DD-PBE0": 0.004, "r²SCAN": 0.004, "PBEsol": 0.005}, "spin_in_its_sphere_in_HSE06": {"s": 0.002, "p": 0.002, "d": 0.001}, "isotropic_a_MHz": {"HSE06": 37.1, "DD-PBE0": 36.5, "r²SCAN": 43.2, "PBEsol": 53.2}, "axial_b_MHz": {"HSE06": 2.26, "DD-PBE0": 2.26, "r²SCAN": 2.3, "PBEsol": 2.51}, "principal_values_in_HSE06_MHz": [41.6, 34.8, 34.7], "axis_of_b_in_HSE06": "0.12 0.69 0.72", "quadrupole_coupling_eQVzz/h_MHz": {"HSE06": 13.7, "DD-PBE0": 13.7, "r²SCAN": 13.3, "PBEsol": 13.1}, "η_in_HSE06": 0.41}, {"nucleus": "⁶⁹Ga", "count": 1, "place_Å": "-2.21 -0.35 2.60", "from_the_nearest_atom_with_the_most_spin_Å": 3.43, "neighbours": "6 O at 1.95 to 2.13 Å", "spin_on_each_atom": {"HSE06": -0.002, "DD-PBE0": -0.002, "r²SCAN": -0.002, "PBEsol": -0.002}, "spin_in_its_sphere_in_HSE06": {"s": -0.002, "p": -0.002}, "isotropic_a_MHz": {"HSE06": -27.5, "DD-PBE0": -27.4, "r²SCAN": -31.3, "PBEsol": -25.0}, "axial_b_MHz": {"HSE06": 0.2, "DD-PBE0": 0.2, "r²SCAN": 0.31, "PBEsol": 0.31}, "principal_values_in_HSE06_MHz": [-27.8, -27.5, -27.1], "axis_of_b_in_HSE06": "0.80 -0.58 -0.16", "quadrupole_coupling_eQVzz/h_MHz": {"HSE06": -18.4, "DD-PBE0": -18.6, "r²SCAN": -17.6, "PBEsol": -17.3}, "η_in_HSE06": 0.36}, {"nucleus": "⁶⁹Ga", "count": 1, "place_Å": "-3.83 1.13 0.51", "from_the_nearest_atom_with_the_most_spin_Å": 3.63, "neighbours": "6 O at 1.92 to 2.13 Å", "spin_on_each_atom": {"HSE06": 0.0, "DD-PBE0": 0.0, "r²SCAN": 0.0, "PBEsol": 0.001}, "spin_in_its_sphere_in_HSE06": {"s": -0.001, "p": -0.001, "d": 0.001}, "isotropic_a_MHz": {"HSE06": -20.6, "DD-PBE0": -20.8, "r²SCAN": -21.3, "PBEsol": -9.46}, "axial_b_MHz": {"HSE06": 0.87, "DD-PBE0": 0.85, "r²SCAN": 1.01, "PBEsol": 1.26}, "principal_values_in_HSE06_MHz": [-21.8, -21.1, -18.8], "axis_of_b_in_HSE06": "0.64 0.12 0.76", "quadrupole_coupling_eQVzz/h_MHz": {"HSE06": 18.8, "DD-PBE0": 19.0, "r²SCAN": 18.1, "PBEsol": 17.9}, "η_in_HSE06": 0.88}, {"nucleus": "¹⁷O", "count": 1, "place_Å": "2.67 1.12 -0.67", "from_the_nearest_atom_with_the_most_spin_Å": 3.14, "neighbours": "3 Ga at 1.83 to 1.99 Å", "spin_on_each_atom": {"HSE06": 0.022, "DD-PBE0": 0.022, "r²SCAN": 0.025, "PBEsol": 0.028}, "spin_in_its_sphere_in_HSE06": {"s": 0.001, "p": 0.018}, "isotropic_a_MHz": {"HSE06": -4.82, "DD-PBE0": -4.85, "r²SCAN": -5.83, "PBEsol": -4.2}, "core's_part_of_a_in_HSE06_MHz": 3.05, "axial_b_MHz": {"HSE06": -3.8, "DD-PBE0": -3.77, "r²SCAN": -4.22, "PBEsol": -4.46}, "principal_values_in_HSE06_MHz": [-12.4, -1.07, -0.96], "axis_of_b_in_HSE06": "0.85 0.48 -0.22", "quadrupole_coupling_eQVzz/h_MHz": {"HSE06": 5.22, "DD-PBE0": 5.21, "r²SCAN": 5.06, "PBEsol": 5.07}, "η_in_HSE06": 0.44}], "agreement_between_methods": {"about": "Each is against HSE06. The overlap is 1 − Σ|s − s′|/Σ(|s| + |s′|) over all atoms, and is 1 where their spins are the same. The counts and the mean are over the shells above that have a principal value of 5 MHz or more in HSE06, and the mean is of the changes' sizes, in the principal value whose axis lies nearest to that of HSE06's largest. DD-PBE0 has nearly HSE06's share of exact exchange in this host, so their agreement is little test.", "DD-PBE0": {"overlap_of_the_atoms'_spins": 1.0, "shells_with_the_same_sign_of_a": "8 of 8", "same_strongest_shell": true, "mean_change_in_the_largest_principal_value_percent": 1}, "r²SCAN": {"overlap_of_the_atoms'_spins": 0.97, "shells_with_the_same_sign_of_a": "8 of 8", "same_strongest_shell": true, "mean_change_in_the_largest_principal_value_percent": 12}, "PBEsol": {"overlap_of_the_atoms'_spins": 0.94, "shells_with_the_same_sign_of_a": "8 of 8", "same_strongest_shell": true, "mean_change_in_the_largest_principal_value_percent": 19}}, "host_crystal": {"space_group": "C2/m", "primitive_cell_Å": ["0.0000 3.0398 0.0000", "-1.3888 0.0000 5.6410", "6.1283 -1.5199 0.0022"], "supercell_matrix": [[-2, -2, -1], [-4, 1, 0], [1, -1, -2]], "nearest_image_Å": 12.6}, "run_times": ["a rough start in PBEsol or PBEsol+U, an HSE06 relaxation, and the couplings in HSE06 and then in the three other methods, in VASP (169 atoms): 9,409 s on 32 vCPUs (Intel Xeon)."]}